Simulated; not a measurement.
{"formula": "TiIr", "space_group": "Cmcm", "property": "relaxed structure and formation energy", "method": {"name": "r²SCAN", "program": "dft", "known_error": "On alloys and other crystals with few anions or none in our tests, it missed measured formation enthalpies by 0.05 eV per atom and volumes by 1.5% on average. Its competing phases and elements may have used any of our builds. Put on one zero, their energies agreed within 0.13 meV per atom in nine of ten, but about one magnetic run in fifty ended in another state."}, "notes": ["A learned potential took the relaxation's first steps, and DFT finished it. No distortion of lower symmetry was looked for, except any that an order of spins or orbitals brings, so the crystal may be unstable against one.", "The values with spin–orbit coupling rest on a further run, with no atom moved. All the others leave it out.", "The hull is built from a list of measured and predicted phases of these elements, in the same method. Most of those were relaxed by a learned potential and then loosely by DFT, which in a few left the potential's cell as it was.", "In our tests the cohesive energies of 22 transition metals missed by 0.4 eV per atom on average, and a compound carries its elements' errors in proportion.", "The states at the Fermi level are averaged over about 0.1 eV.", "A label such as Ti1 counts that element's sites, in the structure's order.", "The formation energy is relative to ω-Ti (lower in r²SCAN than its usual form) and fcc Ir."], "values": {"formation_energy_eV_per_atom": -0.947, "energy_above_hull_meV_per_atom": 9, "cohesive_energy_eV_per_atom": 6.85, "band_gap_eV": 0.0, "states_at_fermi_level_per_eV_per_atom": 0.27, "unenhanced_sommerfeld_coefficient_mJ_per_K2_per_mol_of_atoms": 0.65, "density_g_per_cm3": 13.04, "volume_Å3_per_atom": 15.29, "magnetic_order": "none", "formation_energy_with_spin_orbit_eV_per_atom": -0.94, "band_gap_with_spin_orbit_eV": 0.0, "states_at_fermi_level_with_spin_orbit_per_eV_per_atom": 0.27, "dimensions_of_bonding": 3, "is_polar": false, "nearest_neighbours_Å": {"Ti–Ir": 2.53}, "neighbours": {"Ti1": "8 Ir (2 at 2.55, 4 at 2.63 and 2 at 2.67 Å) and 6 Ti (2 at 3.01, 2 at 3.11 and 2 at 3.38 Å)", "Ti2": "7 Ir (1 at 2.53, 4 at 2.68 and 2 at 3.04 Å) and 8 Ti (2 at 3.01, 4 at 3.30 and 2 at 3.38 Å)", "Ir1": "8 Ti (4 at 2.63, 2 at 2.67 and 2 at 3.04 Å) and 6 Ir (4 at 3.01 and 2 at 3.05 Å)", "Ir2": "7 Ti (1 at 2.53, 2 at 2.55 and 4 at 2.68 Å) and 4 Ir at 3.01 Å"}, "lowest_mixture_of_other_formulas": [{"formula": "Ti4Ir3", "space_group": "P-1", "share_of_atoms": 0.5, "formation_energy_eV_per_atom": -0.859, "structure_is_from": "Alexandria"}, {"formula": "Ti3Ir4", "space_group": "P-1", "share_of_atoms": 0.5, "formation_energy_eV_per_atom": -0.93, "structure_is_by_analogy": true}], "energy_above_that_mixture_meV_per_atom": -53}, "measured": ["Measured on IrTi (phase not stated): band gap 0 eV (a metal, no gap).", "Measured on TiIr (P4/mmm): volume 14.74 Å³/atom (diffraction).", "Measured on TiIr (P4/mmm): volume 15.21 Å³/atom (diffraction)."], "structure": {"cell": {"a": 3.008, "b": 18.898, "c": 4.302}, "sites": [["Ti", "4c", 0, 0.0596, 0.25], ["Ti", "4c", 0, 0.8028, 0.25], ["Ir", "4c", 0, 0.4428, 0.25], ["Ir", "4c", 0, 0.6687, 0.25]], "relaxed_in": "r²SCAN", "before_relaxation": {"source": "a guess, made by putting other elements into another crystal's structure, and relaxing or resizing it with learned potentials", "space_group": "Cmcm", "cell": {"a": 3, "b": 18.847, "c": 4.351}, "sites": [["Ti", "4c", 0, 0.0588, 0.25], ["Ti", "4c", 0, 0.8027, 0.25], ["Ir", "4c", 0, 0.4403, 0.25], ["Ir", "4c", 0, 0.669, 0.25]]}}, "notes_on_the_results": {"notes": ["The crystal lies 9 meV per atom above another structure of this formula, one from OQMD in space group Cmmm. That structure has a formation energy of −0.957 eV per atom and 14.8 Å³ per atom, and is listed with 4 atoms in its primitive cell. On its own mesh of k-points, that structure's gap is zero in r²SCAN.", "Another structure of this formula, a measured one (COD 1523519) in space group P4/mmm, lies 14 meV per atom above the crystal.", "The relaxed crystal is itself among the listed phases, one built by analogy with a form of ZrIr.", "No lower state came from starting with parallel spins.", "It has no gap, as the valence and conduction bands overlap, by at least 0.56 eV.", "With spin–orbit coupling it has no gap, as the valence and conduction bands overlap by at least 0.54 eV. Without it there is none, as they overlap by at least 0.56 eV. The two overlaps come from different k-points, so a change in them needn't all be the coupling's."]}, "run_times": {"relaxation_and_ground_state": ["The learned potential PET-MAD, first guess at the structure, which DFT may not use (8 atoms): 9 s on 4 vCPUs (AMD EPYC).", "r²SCAN single point, 5 runs (8 atoms): from 8 s (336 k-points, light settings) to 26 s (720 k-points) on 4 vCPUs (Intel Xeon), summing to 93 s.", "r²SCAN relaxation (8 atoms, 384 k-points, 6 steps): 13 s on 16 vCPUs (Intel Xeon).", "r²SCAN single point with band energies, 2 runs (8 atoms, 450 k-points): 10 s (bands at 346 k-points) and 28 s (bands at 1,031 k-points) on 16 vCPUs (Intel Xeon).", "r²SCAN single point with band energies, 2 runs (8 atoms, 450 k-points): 12 s (bands at 18 k-points) and 23 s (bands at 35 k-points) on 4 vCPUs (Intel Xeon).", "r²SCAN single point with density of states (8 atoms, 200 k-points, 1,600-point k-mesh for the density of states): 12 s on 16 vCPUs (Intel Xeon).", "r²SCAN+SOC single point with density of states (8 atoms, 200 k-points, 1,600-point k-mesh for the density of states): 95 s on 16 vCPUs (Intel Xeon).", "r²SCAN+SOC single point with band energies (8 atoms, 200 k-points, bands at 14 k-points): 22 s on 16 vCPUs (Intel Xeon).", "Together these used 57 vCPU-minutes."]}}